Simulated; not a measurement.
{"formula": "Cs2BeTe2", "space_group": "Ibam", "property": "spin–orbit splittings at the band edges", "method": {"name": "r²SCAN with spin–orbit coupling", "program": "dft", "known_error": "In our tests on 11 semiconductors with no atom heavier than tellurium, r²SCAN's split-off energies were typically 5% under the measured ones (in Carrier and Wei, arXiv:cond-mat/0403409), while its gaps are usually too narrow, and its spin splittings have had only one test against measurement (Sakano et al., arXiv:1205.3005)."}, "notes": ["The bands, and so the gap, were made self-consistent with spin–orbit coupling, with no atom moved.", "The crystal has an inversion, which with time reversal keeps every level twofold, so no band's spins are split.", "Coordinates of k are in the reciprocal axes of the conventional cell.", "The remaining notes are on the crystal's structure and ground state.", "The gap in r²SCAN+rVV10 is typically 20 to 30% too narrow, by our tests."], "values": {"r²SCAN_gap_without_the_coupling_eV": 2.87, "r²SCAN_gap_with_the_coupling_eV": 2.78, "valence_top_at": "near k = (0, 0.02, 0.27)", "conduction_bottom_at": "zone-boundary point k = (0, 1, 0)", "valence_spin_splitting_meV": 0, "valence_spin_splitting_coefficient_α_eV_Å": 0, "conduction_spin_splitting_meV": 0, "conduction_spin_splitting_coefficient_α_eV_Å": 0}, "structure": {"cell": {"a": 7.704, "b": 14.941, "c": 6.798}, "sites": [["Cs", "8j", 0.169, 0.3541, 0], ["Be", "4a", 0, 0, 0.25], ["Te", "8j", 0.1644, 0.0919, 0]], "relaxed_in": "r²SCAN+rVV10", "starting_structure": "a calculated one, made by putting other elements into a structure from the Materials Project or the Crystallography Open Database and relaxing it with the learned potential PET-OMat"}, "ground_state": {"method": "r²SCAN+rVV10", "program": "dft", "energy_above_hull_meV_per_atom": 0, "magnetic_order": "none"}, "notes_on_the_results": {"notes": ["Without the coupling, neither edge is a threefold level that lies clear of the other bands, so no split-off energy is given.", "The remaining notes are on the crystal's structure and ground state.", "An estimate puts this formula's other structure higher. It rests on a stored DFT result in the DFT code's r²SCAN, shifted by a fit to the scale of the DFT code's r²SCAN+rVV10. Only the shift depends on a structure that a learned potential relaxed."]}, "run_times": {"this_property": ["r²SCAN single point, 2 runs (10 atoms): 5 s (32 k-points) and 13 s (96 k-points) on 4 vCPUs.", "r²SCAN single point with band energies, 2 runs (10 atoms, 32 k-points): 16 s (bands at 18 k-points) and 21 s (bands at 30 k-points) on 4 vCPUs (Intel Xeon).", "r²SCAN+SOC single point with band energies (10 atoms, 32 k-points, with a search for the band edges over many further k-points): 28 s on 16 vCPUs (Intel Xeon).", "Together these used 11 vCPU-minutes."]}}